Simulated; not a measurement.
{"formula": "Ca3Au4In7", "space_group": "C2/m", "property": "plasma frequency and Fermi velocity", "method": {"name": "r²SCAN", "program": "The DFT code and BoltzTraP2 26.3.1", "known_error": "In our tests on 28 metals, its plasma frequencies missed the measured ones by 13% in the median and were mostly too high, most of all in the magnets Fe and FeSn, at 1.7 and 2.6 times the measured."}, "notes": ["BoltzTraP2 interpolated the bands from 3692 irreducible k-points. The sums over the Fermi surface are at 300 K, without spin–orbit coupling. The plasma frequency is Drude's, unscreened. All electrons are taken to have one mean free path λ, which isn't calculated. Correlations that make electrons heavier are left out."], "values": {"plasma_frequency_eV": 4.26, "rms_fermi_velocity_1e5_m_per_s": 6.69, "resistivity_times_mean_free_path_1e-16_ohm_m2": 19.4, "lowest_plasma_frequency_eV": 3.53, "highest_plasma_frequency_eV": 5.23, "resistivity_times_mean_free_path_along_best_axis_1e-16_ohm_m2": 13.4, "resistivity_times_mean_free_path_along_worst_axis_1e-16_ohm_m2": 27.3}, "structure": {"cell": {"a": 17.053, "b": 4.531, "c": 10.537, "beta": 125.56}, "sites": [["Ca", "2a", 0, 0, 0], ["Ca", "4i", 0.3054, 0, 0.2986], ["Au", "4i", 0.1221, 0, 0.8379], ["Au", "4i", 0.3401, 0, 0.7337], ["In", "2c", 0, 0, 0.5], ["In", "4i", 0.1603, 0, 0.4269], ["In", "4i", 0.322, 0, 0.974], ["In", "4i", 0.4934, 0, 0.7035]], "relaxed_in": "r²SCAN", "starting_structure": "a calculated one from the Alexandria database"}, "ground_state": {"method": "r²SCAN", "program": "dft", "energy_above_hull_meV_per_atom": 21, "magnetic_order": "none"}, "notes_on_the_results": {"notes": ["The plasma frequency is 5.23 eV along b, 3.83 at 2° from the normal to the bc plane and 3.53 at 2° from c, with a root mean square of 4.26. On their own k-mesh, these sums have 0.37 states per eV and atom at the Fermi level.", "The resistivity times λ is 13.4 × 10⁻¹⁶ Ω m² along b, 23.0 at 3° from the normal to the bc plane and 27.3 at 3° from c, with a harmonic mean of 19.4."]}, "run_times": {"this_property": ["r²SCAN single point with band energies, 13 runs (14 atoms, 135 k-points): from 19 s (bands at 72 k-points) to 73 s (bands at 923 k-points) on 16 vCPUs (AMD EPYC), summing to 12 min.", "BoltzTraP2, band interpolation and Boltzmann transport, 4 runs (14 atoms, 8 bands): from 4 s (72 irreducible k-points) to 9 s (1,256 irreducible k-points) on 4 vCPUs (AMD EPYC), summing to 22 s.", "BoltzTraP2, band interpolation and Boltzmann transport (14 atoms, 8 bands, 3,692 irreducible k-points): 86 s on 32 vCPUs (AMD EPYC).", "Together these used 3.9 vCPU-hours."]}}